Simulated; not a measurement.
{"formula": "C5H4ClGeNOS", "space_group": "P2_1/c", "property": "band gap", "method": {"name": "HSE06, without phonons or spin–orbit coupling, but for the values that name the coupling", "program": "dft", "known_error": ""}, "notes": ["HSE06's band edges were sought on its k-mesh, at points where the ground state's bands lie at or near their edges, and where its own levels pointed to a narrower gap. So a place that symmetry doesn't fix is usually taken from those bands, and is only rough.", "Coordinates of k are in the reciprocal axes of the conventional cell."], "values": {"band_gap_eV": 3.67, "gap_type": "indirect", "valence_top_at": "near k = (0.5, 0.33, 0)", "conduction_bottom_at": "Γ", "least_direct_gap_eV": 3.78, "least_direct_gap_at": "near k = (0.5, 0.33, 0)", "band_gap_with_spin_orbit_eV": 3.67}, "structure": {"cell": {"a": 6.45, "b": 12.908, "c": 9.099, "beta": 101.99}, "sites": [["N", "4e", 0.1855, 0.0316, 0.3228], ["H", "4e", 0.0976, 0.1045, 0.5009], ["H", "4e", 0.2938, 0.6803, 0.0963], ["H", "4e", 0.3729, 0.5577, 0.309], ["H", "4e", 0.4412, 0.2038, 0.5681], ["Ge", "4e", 0.0661, 0.1246, 0.8537], ["C", "4e", 0.2238, 0.098, 0.4399], ["C", "4e", 0.3261, 0.013, 0.2332], ["C", "4e", 0.4118, 0.1514, 0.4732], ["C", "4e", 0.4414, 0.6377, 0.1181], ["C", "4e", 0.4848, 0.5694, 0.2372], ["O", "4e", 0.0066, 0.014, 0.7068], ["S", "4e", 0.2645, 0.5771, 0.5915], ["Cl", "4e", 0.0628, 0.7461, 0.3273]], "relaxed_in": "r²SCAN+rVV10", "starting_structure": "a measured one from the Crystallography Open Database"}, "ground_state": {"method": "r²SCAN+rVV10", "program": "dft", "energy_above_hull_meV_per_atom": 391, "band_gap_eV": 2.96, "magnetic_order": "none"}, "notes_on_the_results": {"notes": ["Spin–orbit coupling doesn't change the gap in r²SCAN on this structure, and so is taken not to change HSE06's."]}, "run_times": {"this_property": ["HSE06 single point with band energies (56 atoms, 12 k-points, bands at 7 k-points): 43 s on 32 vCPUs (Intel Xeon).", "r²SCAN single point, 2 runs (56 atoms): 6 s (12 k-points) and 19 s (48 k-points) on 16 vCPUs (Intel Xeon).", "r²SCAN single point with band energies, 3 runs (56 atoms, 12 k-points): from 16 s (bands at 29 k-points) to 52 s (bands at 64 k-points) on 16 vCPUs (Intel Xeon), summing to 1.7 min.", "r²SCAN+SOC single point with band energies (56 atoms, 12 k-points, with a search for the band edges over many further k-points): 50 s on 16 vCPUs (Intel Xeon).", "Together these used 71 vCPU-minutes.", "Of these, the runs added for a study of the band edges with spin–orbit coupling (methods run: r²SCAN, r²SCAN+SOC) used 48 vCPU-minutes.", "A calculation may also rest on runs that weren't added for it."]}}